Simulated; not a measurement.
{"property": "capture of carriers at a defect's level", "host": "Hf₀.₅Zr₀.₅O₂ in hafnia's polar orthorhombic form, with Hf and Zr in alternate (001) planes", "formula": "HfZrO4", "space_group": "Pc", "defect": "Al on a site of Zr next to N on a site of O", "symbol": "Al_Zr–N_O", "level": "(0/-1)", "lies_on": "site 1 of O's 4 kinds (1 Hf and 2 Zr at a mean 2.11 Å in the crystal)", "method": "Every value is calculated by DFT, and not measured, in our plane-wave PAW DFT code. Each is under its method's name: the screened hybrid HSE06; DD-r²SCAN, which is r²SCAN with a share of 1/ε∞ = 0.205 of unscreened exact exchange; the middle-range hybrid HISS; or plain r²SCAN, whose gap is too narrow. The cell has 144 sites, on r²SCAN's lattice, with one mean-value k-point and smooth cutoffs centred on 510 eV (HSE06 and HISS) and 540 eV (DD-r²SCAN and r²SCAN). Each charge's start came from a search of many sites, shapes and spins in r²SCAN and HSE06, on an earlier build. HSE06 relaxed those starts. To find two states that a downhill path joins, one charge's structure is then given the other charge and relaxed. Each method relaxed both states at those spins, and followed each along the line through the minima, with closed shells kept unpolarised. Lower electronic states were searched for at both minima's structures, and not at the other points. The points take a looser SCF tolerance than the default, which moved a test's energy by under 0.2 meV. Where the carrier leaves its orbital on the defect, the difference of the two curves is extended as a straight line. Levels have Kumagai and Oba's correction (Phys. Rev. B 89, 195205), and count from that method's own band edges. The ions beyond the cell are added, as a second vibration that a point charge displaces, to the relaxation energies, Huang–Rhys factors, light, barriers and cross-sections. Cross-sections follow Alkauskas, Yan and Van de Walle (Phys. Rev. B 90, 075202), on each method's anharmonic curves. All take HSE06's electron–phonon coupling with the bands within 26 meV of the edge, uncorrected for the cell's charge, and a point charge's Sommerfeld factor at HSE06's harmonic mean mass. That analysis is by our own code. There is no spin–orbit coupling, dispersion term, vibrational entropy or narrowing of the gap by vibrations.", "lab_check": {"result": "This kind missed most of the marks that were set before it was compared with measurements. Only its levels passed. The figures are HSE06's, mostly for Si, Ge and GaN, and no gate oxide or silicon nitride was checked.", "levels": "Passed in HSE06 and DD-r²SCAN, and missed in the other two. 55 of 57 were found, and missed by 0.13 eV on average (10% of the gap), and by up to 0.67. DD-r²SCAN's missed by 0.13, HISS's by 0.18 and r²SCAN's by 0.28. Differences within a host missed by 0.14 eV, which is 90% of their mean size, though those over 0.2 eV had the right sign in 93% of pairs. The only three in oxides (Ga₂O₃ and ZnO) were all about 0.4 eV too shallow (34 to 71% of their depth). HSE06's gaps of GaN and AlN are 8% too narrow, and the other hybrids' 5 to 16% too wide. Oxides' gaps may be further off.", "relaxation_energies": "Missed. 20 were too large by 0.17 eV on average (53% of the measured mean), as an offset and not a factor, and the other hybrids' were larger still. In GaN about 0.07 eV of that comes from how the measured ones are defined. Changes within a host were good to 28%, and those over 0.1 eV had the right sign in 96% of pairs. Ten phonon energies were 37% too low, largely as they leave out the ions beyond the cell.", "light": "Missed. All 16 energies were too low, by 0.45 eV on average (17%; DD-r²SCAN's missed by 12% and HISS's by 11%) and by up to 1.3 in ZnO, though changes over 0.2 eV within a host all had the right sign. Ten widths in GaN were within 11% on average, but their order was unreliable.", "cross_sections": "Missed badly. 30 of 44 got a value. The 16 that release under three times their relaxation energy were off by a median factor of 10, and by up to 10⁵. The other 14 were off by a median factor of about 6,000, and by up to 10¹⁰ or more, nearly all too low, as were all 7 at attractive centres.", "barriers": "Missed. The cross-sections' own had a value for only 11, which missed by 0.02 eV on average, or as much as their size. Of the 16 classical barriers on the curves, 8 were under 0.1 eV, and the rest were 0.12 to 2.3 eV. So a high barrier or a small cross-section here doesn't show that the real capture is slow."}, "known_error": "A random sample, of 69 levels of 25 defects, was repeated in HSE06 in a cell about twice as large, at one k-point. In gaps over 2 eV the levels moved by 0.3% of the gap on average, the relaxation energies by 1.5% of their mean and the barriers by 5% of theirs. In narrower gaps those were 1.3%, 7% and 27%, the last mostly in a few cases. Cross-sections typically moved under twofold, but at worst by over 10⁵ (in Ge). By the later, fuller set of those repeats, about one in nine distances between the minima, and one in seven Huang–Rhys factors, moved by 10% or more. Searching 26 crossings in all coordinates changed their barriers by about 20% of their mean, and lowered 5 by over 0.1 eV. In a small cell, VASP's HSE06 repeated 172 sums of the two relaxation energies to 0.3% of their mean in the wider gaps, and to 0.5% in the narrower. In one more it ended in another electronic state, and was 55% higher. A barrier that rests on an extended curve is rough. Searching 61 defects again, with three times the random moves, found a lower state at 7 of their 183 stable charges (4%).", "definitions": "Q is the mass-weighted distance along the straight line from the higher charge's minimum (x = 0) to the lower's (x = 1). A charge's relaxation energy is its energy at the other's structure above its own minimum. Its phonon energy is from the cell's curvature along Q about that minimum, and its Huang–Rhys factor counts the phonons in its relaxation. A barrier on the curves is the least classical energy at which the two states meet, with the carrier at its band's edge. Tunnelling or a crossing off the line can make a real activation energy far lower, and a repulsive centre's field adds to it. Marcus's is (released − λ)²/4λ, for the mean relaxation energy λ, where the two are within twofold. A capture is inverted if it releases more than the final charge's relaxation energy. Light's energies are vertical ones, between the level and that band's edge. They're given where they lie in the gap and both charges keep the carrier on the defect, and don't show that it glows. A width is at half height, for a Gaussian. It takes one vibration along the line for all those in the cell, and so is narrower than they would give wherever soft and stiff ones both take part. A cross-section is for direct capture by many phonons alone, into one final structure, and is the coefficient over √(3kT/m), with the density-of-states mass. It leaves out capture through excited or hydrogen-like states, other vibrations, Auger capture and light, so a real one can be far larger. The carrier is taken to be in its band, though many oxides trap holes by themselves. A host's atom between the sites, with an empty site beside it, has sometimes just swung aside by about 1 Å, with its bonds whole. A small v is a vacancy.", "notes_with_values_in_HSE06_unless_they_name_another_method": ["In this host HSE06 traps a hole with no defect, about 0.35 eV from its band's edge. So a defect binds one only by as much as its level is deeper than that.", "Some of these results are doubtful; see the notes after them."], "band_gap_eV": {"HSE06": 5.62, "DD-r²SCAN": 6.33, "HISS": 6.49, "r²SCAN": 4.47}, "level_above_valence_band_eV": {"HSE06": 2.1, "DD-r²SCAN": 2.24, "HISS": 2.58, "r²SCAN": 1.14}, "distance_between_the_minima_u½Å": {"HSE06": 5.18, "DD-r²SCAN": 5.09, "HISS": 6.05, "r²SCAN": 4.85}, "longest_move_of_an_atom_Å": {"HSE06": 0.75, "DD-r²SCAN": 0.72, "HISS": 0.84, "r²SCAN": 0.67}, "part_of_each_relaxation_energy_from_ions_beyond_the_cell_eV": 0.29, "states": [{"charge": 0, "net_spin_μB": 0, "structure_in_HSE06": "One Al lies 0.40 Å from a 7-fold site of Zr, with 5 O at 1.84 to 2.29 Å and 1 N at 1.87 Å. One N lies 0.85 Å from a 3-fold site of O, with 1 O at 1.55 Å, 1 Al at 1.87 Å and 1 Hf at 2.16 Å. Those two atoms are 1.87 Å apart. Of the host's other atoms, these have drawn together: Hf–O from 3.28 to 2.72 Å.", "relaxation_energy_eV": {"HSE06": 2.07, "DD-r²SCAN": 2.05, "HISS": 2.31, "r²SCAN": 1.54}, "phonon_energy_meV": {"HSE06": 54, "DD-r²SCAN": 53, "HISS": 53, "r²SCAN": 49}, "Huang_Rhys_factor": {"HSE06": 37.0, "DD-r²SCAN": 37.0, "HISS": 41.0, "r²SCAN": 29.0}}, {"charge": -1, "net_spin_μB": 1, "structure_in_HSE06": "One Al lies 0.30 Å from a 7-fold site of Zr, with 5 O at 1.92 to 2.05 Å and 1 N at 1.97 Å. One N lies on a 3-fold site of O, with 1 Al at 1.97 Å, 1 Hf at 2.23 Å, 1 Zr at 2.25 Å and 3 O at 2.64 to 2.70 Å. Those two atoms are 1.97 Å apart.", "relaxation_is_a_rough_one_from_an_extended_curve_in": "HSE06, HISS and r²SCAN", "relaxation_energy_eV": {"HSE06": 4.14, "DD-r²SCAN": 4.1, "HISS": 4.74, "r²SCAN": 3.86}, "phonon_energy_meV": {"HSE06": 42, "DD-r²SCAN": 42, "HISS": 42, "r²SCAN": 41}, "Huang_Rhys_factor": {"HSE06": 95.0, "DD-r²SCAN": 93.0, "HISS": 110.0, "r²SCAN": 90.0}}], "electron_capture": {"reaction": "Al_Zr–N_O(0) + e⁻ → Al_Zr–N_O(-1)", "centre": "neutral", "energy_released_eV": {"HSE06": 3.52, "DD-r²SCAN": 4.09, "HISS": 3.91, "r²SCAN": 3.33}, "barrier_rests_on_an_extended_curve_in": "HSE06, DD-r²SCAN, HISS and r²SCAN", "barrier_on_the_curves_eV": {"HSE06": 0.04, "DD-r²SCAN": 0.01, "HISS": 0.08, "r²SCAN": 0.03}, "Marcus's_barrier_eV": {"HSE06": 0.01}, "absorbed_light_that_frees_the_carrier_eV": {"HSE06": 5.59, "DD-r²SCAN": 6.14, "HISS": 6.22}, "doubts_on_the_cross_section": "A value over 2.4e-14 cm² passes what s-wave scattering allows at 300 K, so it only shows that the capture is very fast.", "direct_multiphonon_cross_section_at_300_K_cm²": {"HSE06": 2.4e-14, "DD-r²SCAN": 6.5e-14, "r²SCAN": 3.1e-14}, "its_range_among_the_hybrids_in_decades": 0.4, "in_HSE06": {"coupling_eV_per_u½Å": 0.043, "coupling_taken_at": "Al_Zr–N_O(-1)", "Sommerfeld_factor_at_300_K": 1.0, "coefficient_at_300_K_cm³_per_s": 2.1e-07, "cross_section_cm²": {"150 K": 2.7e-14, "450 K": 2.3e-14}, "its_activation_energy_near_300_K_eV": 0.0}}, "hole_capture": {"reaction": "Al_Zr–N_O(-1) + h⁺ → Al_Zr–N_O(0)", "centre": "attractive", "energy_released_eV": {"HSE06": 2.1, "DD-r²SCAN": 2.24, "HISS": 2.58, "r²SCAN": 1.14}, "barrier_on_the_curves_eV": {"HSE06": 0.0, "DD-r²SCAN": 0.02, "HISS": 0.05}, "Marcus's_barrier_eV": {"HSE06": 0.08}, "emitted_light_eV": {"DD-r²SCAN": 0.19, "HISS": 0.27}, "no_cross_section": "No usable electron–phonon coupling was obtained."}, "agreement_between_methods": {"the_level_lies": {"in the gap's lower half": "HSE06, DD-r²SCAN, HISS and r²SCAN"}, "the_lower_barrier_on_the_curves_is": {"neither, within 0.05 eV or both too high": "HSE06, DD-r²SCAN and HISS", "the electron's": "r²SCAN"}, "the_electron's_capture_is": {"not inverted": "HSE06, DD-r²SCAN, HISS and r²SCAN"}, "the_hole's_capture_is": {"inverted": "HSE06, DD-r²SCAN and HISS", "not inverted": "r²SCAN"}, "range_of_λ_among_the_hybrids_as_percent_of_its_mean": 14}, "atoms_in_HSE06": {"orbital_that_takes_the_carrier": "By Löwdin's projections at x = 0.43 and one k-point, which can make like atoms differ, it has 58% on N1 (mostly p) and 21% on O1 (mostly p), and 1% on the half of the atoms that is furthest from the defect.", "bonds_and_near_distances_that_change_most_Å_from_0_to_-1": ["O1–N1 1.553 → 2.641", "Zr1–N1 3.095 → 2.245", "Hf1–O1 2.716 → 3.284", "O1–Al1 2.294 → 2.012", "O2–Al1 1.840 → 2.008", "Zr4–O7 2.970 → 3.109"], "columns": "atom | place at x = 0, in Å from the defect's middle | move to x = 1, in Å | moments at x = 0 and 1, in μB | Bader charges likewise", "nearest_atoms": ["Al1 | -0.11 0.73 0.58 | -0.10 -0.20 -0.13 | 0.00 0.03 | 2.57 2.57", "N1 | 0.11 -0.73 -0.58 | 0.71 -0.17 0.14 | 0.00 0.75 | -1.13 -1.40", "O1 | -1.44 -0.67 -0.65 | -0.33 0.27 0.25 | 0.00 0.02 | -1.05 -1.43", "O2 | 1.30 1.57 1.42 | -0.03 -0.04 -0.04 | 0.00 0.00 | -1.50 -1.47", "O3 | -1.26 1.92 1.52 | -0.01 -0.04 -0.02 | 0.00 0.00 | -1.47 -1.45", "O4 | -0.58 -0.37 2.09 | 0.01 -0.06 -0.03 | 0.00 0.01 | -1.47 -1.47", "O5 | -0.98 1.85 -0.95 | 0.06 -0.01 -0.02 | 0.00 0.00 | -1.46 -1.46", "Hf1 | 0.24 -2.04 -2.29 | 0.11 -0.01 0.01 | 0.00 0.03 | 2.74 2.74", "O6 | 1.76 1.78 -1.16 | 0.02 -0.01 -0.03 | 0.00 0.01 | -1.34 -1.33", "O7 | -0.65 -0.48 -3.24 | 0.07 0.02 0.15 | 0.00 0.00 | -1.36 -1.38", "Zr1 | 2.72 -2.14 0.32 | -0.10 0.08 -0.05 | 0.00 0.02 | 2.71 2.69", "Zr2 | -2.63 -2.19 0.26 | 0.00 0.10 0.00 | 0.00 0.00 | 2.74 2.73", "O8 | 3.36 -0.43 -0.50 | 0.11 0.02 -0.01 | 0.00 0.04 | -1.37 -1.36", "Zr3 | -5.24 0.58 0.25 | -0.02 0.00 0.00 | 0.00 0.00 | 2.75 2.73", "Zr4 | -2.60 -2.08 -4.82 | 0.00 -0.01 0.01 | 0.00 0.00 | 2.75 2.74"]}, "curves_in_HSE06": {"columns": "x | Q in u½Å | the cell's energy in eV above its own minimum, of Al_Zr–N_O(0) | of Al_Zr–N_O(-1). Brackets mark a point that the curve leaves out, as one charge's electrons are changing their state there or before it, and a dash one that wasn't obtained.", "points": ["-0.39 | -2.01 | 2.672 | –", "-0.31 | -1.61 | 1.459 | –", "-0.22 | -1.17 | 0.638 | –", "-0.16 | -0.81 | 0.266 | (3.833)", "0.00 | 0.00 | 0.000 | (3.535)", "0.14 | 0.74 | 0.134 | 2.917", "0.29 | 1.48 | 0.427 | 2.074", "0.43 | 2.22 | 0.774 | 1.362", "0.57 | 2.96 | 1.105 | 0.812", "0.71 | 3.70 | 1.371 | 0.390", "0.86 | 4.44 | 1.572 | 0.106", "1.00 | 5.18 | 1.787 | 0.000", "1.17 | 6.05 | 2.204 | 0.173", "1.31 | 6.77 | 2.807 | 0.632", "1.44 | 7.48 | 3.726 | 1.439", "1.57 | 8.15 | (5.022) | 2.647"]}, "host_crystal": {"primitive_cell_Å": ["0.0000 5.0511 0.0000", "-0.0077 0.0000 5.0781", "5.2654 0.0000 -0.0080"], "supercell_matrix": [[-2, 1, -1], [1, -2, -1], [-1, -2, 1]], "nearest_image_Å": 12.5, "means_over_directions_in_r²SCAN": {"optical_permittivity": 4.88, "static_permittivity": 23.6, "mean_longitudinal_optical_phonon_meV": 83}, "masses_of_one_band_and_valley_in_HSE06": {"electron": {"density_of_states": 1.8, "harmonic_mean": 1.8}, "hole": {"density_of_states": 2.5, "harmonic_mean": 1.7}}}, "notes_on_the_results": {"notes_with_values_in_HSE06_unless_they_name_another_method": ["This Al_Zr–N_O(0) lies 0.28 eV above the lowest that was found at that charge, and so is metastable. The level between the two charges' lowest states is at 2.38 eV from the valence band's edge.", "Al_Zr–N_O(0) is never the lowest charge (a negative U), by at least 0.06 eV: +1 and -1 are equal at 2.44 eV from the valence band's edge.", "At the other charge's structure Al_Zr–N_O(0) has a lower electronic state than the one whose values are given: by 0.66 eV in HSE06 (net spin 2 μB), 0.84 eV in DD-r²SCAN (net spin 2 μB), 0.87 eV in HISS (net spin 2 μB) and 0.55 eV in r²SCAN (net spin 2 μB).", "In HSE06, DD-r²SCAN, HISS and r²SCAN an atom moves by over 0.6 Å, so one straight vibration describes the change only roughly.", "In DD-r²SCAN the carrier changes its orbital on the defect between the minima. The curves keep to one orbital, so barriers beyond that change are less sure.", "In HISS an atom ended over 0.25 Å from its start, so the values are for another structure than HSE06's."]}, "run_times": ["HSE06 relaxation and search for lower electronic states in our DFT code, 4 runs (144 atoms): 28 to 60 s each on one H100.", "HSE06 in our DFT code: both charges' relaxations, the points of both curves, and the searches for lower electronic states (144 atoms): 321 s on one H100.", "HSE06 relaxation of the perfect supercell, and band edges in the primitive cell, in our DFT code (144 atoms): 24 s on one H200.", "HSE06 electron–phonon couplings with the band edges in our DFT code (144 atoms): 160 s on one H100.", "DD-r²SCAN in our DFT code: both charges' relaxations, the points of both curves, and the searches for lower electronic states (144 atoms): 363 s on one H100.", "DD-r²SCAN relaxation of the perfect supercell, and band edges in the primitive cell, in our DFT code (144 atoms): 24 s on one H200.", "HISS in our DFT code: both charges' relaxations, the points of both curves, and the searches for lower electronic states (144 atoms): 443 s on one H100.", "HISS relaxation of the perfect supercell, and band edges in the primitive cell, in our DFT code (144 atoms): 34 s on one H200.", "r²SCAN in our DFT code: both charges' relaxations, the points of both curves, and the searches for lower electronic states (144 atoms): 1,075 s on 32 vCPUs (Intel Xeon 6975P-C).", "r²SCAN relaxation of the perfect supercell, and band edges in the primitive cell, in our DFT code (144 atoms): 17 s on 32 vCPUs (AMD EPYC)."]}